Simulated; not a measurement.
{"formula": "La2Ni4Sn3Ge", "space_group": "P-4m2", "property": "optical response and colour of a metal", "method": {"name": "r²SCAN", "program": "dft", "known_error": "In our tests on 21 metals, its reflectance near 633 nm missed the measured one by 4 percentage points in the median, but by 19 to 28 in copper, TiN and AuAl₂, and in an earlier test by 38 in VN."}, "notes": ["The spectrum is that of independent particles, without local fields or spin–orbit coupling. The free electrons' damping isn't calculated, but taken as 0.1 eV. The transitions between bands are smeared by 0.1 eV, and their lifetimes, which would smooth peaks and dips, are left out.", "A reflectance is a flat surface's at normal incidence, and the colour is that of its mirror reflection in daylight. They and ε are means over polarisations. The film is free-standing and has that mean ε, and the sunlight is AM1.5G. The sphere is far smaller than the wavelength, and a value for a range is a mean over photon energy.", "r²SCAN misplaces the f levels of La, so the transitions from or to them are unreliable.", "The lowest plasmon is taken as the first energy at which ε₁ rises through zero with an ε₂ under 2, or under 5 if that zero is sharp. The strongest peak of energy loss can lie far higher. Over 8 eV ε₁ often grazes zero, so the plasmon can be many eV wide, and another zero could have counted. Its energy hasn't been tested against measurement."], "values": {"unscreened_plasma_energy_of_free_electrons_eV": 4.25, "least_unscreened_plasma_energy_over_polarisations_eV": 3.35, "polarisation_of_plasmon_and_onset": "across c", "lowest_plasmon_eV": 14.03, "interband_onset_eV": null, "reflectance_percent": {"450 nm": 40, "550 nm": 43, "633 nm": 49, "650 nm": 49}, "permittivity_at_633_nm": {"ε1": -1.6, "ε2": 14}, "interband_ε2": {"0.5 eV": 64, "0.75 eV": 32, "1 eV": 23, "1.25 eV": 17, "1.5 eV": 16, "2 eV": 13, "3 eV": 9.2, "5 eV": 8.4}, "plasmonic_quality_−ε1/ε2_at_633_nm": 0.11, "colour_CIELAB": {"L*": 72, "a*": 3, "b*": 5, "C*": 6}, "sunlight_absorbed_by_an_opaque_piece_percent": 45, "daylight_through_a_10_nm_film_percent": 37, "width_of_hyperbolic_range_eV": 0.0, "absorption_of_a_small_sphere_in_water_um2_per_um3": {"400 to 700 nm": 20, "700 to 1350 nm": 8.1}, "mean_interband_ε2_from_800_to_2500_nm": 26}, "structure": {"cell": {"a": 4.415, "c": 10.041}, "sites": [["La", "2g", 0, 0.5, 0.2492], ["Ni", "1a", 0, 0, 0], ["Ni", "1b", 0.5, 0.5, 0], ["Ni", "2g", 0, 0.5, 0.6175], ["Sn", "1c", 0.5, 0.5, 0.5], ["Sn", "2g", 0, 0.5, 0.8729], ["Ge", "1d", 0, 0, 0.5]], "relaxed_in": "r²SCAN", "starting_structure": "a calculated one from the Alexandria database"}, "ground_state": {"method": "r²SCAN", "program": "dft", "energy_above_hull_meV_per_atom": 33, "magnetic_order": "none"}, "notes_on_the_results": {"notes": ["The free electrons' plasma energy is 4.25 eV (4.6 across c and 3.4 along c). The plasmon is given for light polarised across c, where the crystal conducts best. That polarisation's ε₁ first rises through zero at 2.40 eV, but with an ε₂ of 10 that is too damped to count as a plasmon. The lowest zero that is sharp, or has little loss, is the plasmon at 14.03 eV.", "Up to 8 eV, the mean ε₂ of the transitions between bands has a local peak of 14 at 3.9 eV. For light polarised across c, the ε₂ of the transitions between bands is already over 1 at 0.3 eV, the lowest energy that is looked at, so no onset is given. A clear window, in which it stays under 1 just above the plasmon, is looked for only where the plasmon lies under 5 eV.", "At 633 nm, by axis, ε is −2.6 + 16i across c and 0.54 + 9.1i along c. Depending on the polarisation, it reflects 53% across c and 39% along c, a contrast of 14 points.", "The absorption of a small sphere of it in water has no strong, clear peak between 0.5 and 5 eV, but rises to 61 μm² per μm³ by 5 eV. The sphere's plasmon needs ε₁ near −3.5 and a small ε₂.", "From 1.90 eV to 2.39 eV, ε₁ is negative for one polarisation and positive for another, and that is the widest of several such stretches. But to count as hyperbolic it has to be larger in size than ε₂ in both, and no such range is 0.05 eV wide. Within that stretch it comes nearest at 2.08 eV, where ε is −2.8 + 14i across c and 2.0 + 8.6i along c."]}, "run_times": {"this_property": ["r²SCAN single point with independent-particle optics (10 atoms, 294 k-points, 147-point k-mesh for the optics, 179 bands, k·p interpolation between the k-points): 2.2 min on 4 vCPUs (AMD EPYC)."]}}